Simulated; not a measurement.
{"series": "β-Hydride elimination from OMe in Ge(OMe)Z3, in the gas", "what_changes": "the ligand Z, which stays", "about": "These values are gathered from the members' own records, and the series may have further members that aren't given here. A pair of members is compared in the methods that have both. The methods disagree on it if two put it in opposite orders, each by more than any stated margin, and it's otherwise too close to tell if one is within that margin. Signs are counted likewise. A percentage is null where the mean size is within the margin. Agreement between methods doesn't show that they're right.", "quantities": [{"quantity": "the reaction's enthalpy at 298 K, in kJ/mol", "methods_and_checks": ["Single points, in Gaussian bases, on PBE0-D3(BJ) structures, with shared vibrational and spin–orbit terms. CCSD(T) is in a triple-zeta basis, with MP2's correction to quadruple zeta. A member may never have been made. The check that follows covers only the members that are marked as within it. On 16 measured enthalpies of reductive elimination (of H2, CH4, SiH4 or a halogen, mostly from groups 13 and 14), ωB97M-V is off by a mean of 11 kJ/mol (3.7%), and passes the marks that were set beforehand."], "members": [{"member": "GeH3(OMe) (Z = H)", "note": "In PBE0-D3(BJ), the saddle keeps 1 stray imaginary mode, of up to 58i cm⁻¹, which pushing the atoms that way didn't remove.", "ωB97M-V": 102.2, "PBE0-D3(BJ)": 109.8, "r²SCAN-D4": 107.6, "ωB97M(2)": 102.5, "CCSD(T)": 100.1}, {"member": "GeMe3(OMe) (Z = Me)", "ωB97M-V": 127.8, "PBE0-D3(BJ)": 134.0, "r²SCAN-D4": 133.7, "ωB97M(2)": 127.5, "CCSD(T)": 125.9}, {"member": "GeCl3(OMe) (Z = Cl)", "ωB97M-V": 120.8, "PBE0-D3(BJ)": 127.5, "r²SCAN-D4": 129.1, "ωB97M(2)": 123.5, "CCSD(T)": 121.3}, {"member": "Ge(OMe)4 (Z = OMe, methoxo)", "ωB97M-V": 127.2, "PBE0-D3(BJ)": 133.5, "r²SCAN-D4": 134.3, "ωB97M(2)": 128.5, "CCSD(T)": 128.4}], "agreement": {"margin": 4.0, "all methods": {"on_each_member's_sign": {"agree": 4, "disagree": 0}, "on_each_pair's_order": {"agree": 4, "disagree": 0, "too_close_to_tell": 2}}, "PBE0-D3(BJ) against ωB97M-V": {"on_each_member's_sign": {"agree": 4, "disagree": 0}, "on_each_pair's_order": {"agree": 5, "disagree": 0, "too_close_to_tell": 1}, "mean_difference": 6.7, "mean_absolute_difference_as_percent_of_the_mean_size": 5.6, "mean_absolute_difference_in_changes_between_members_as_percent_of_their_mean_size": 5.5}, "r²SCAN-D4 against ωB97M-V": {"on_each_member's_sign": {"agree": 4, "disagree": 0}, "on_each_pair's_order": {"agree": 5, "disagree": 0, "too_close_to_tell": 1}, "mean_difference": 6.67, "mean_absolute_difference_as_percent_of_the_mean_size": 5.6, "mean_absolute_difference_in_changes_between_members_as_percent_of_their_mean_size": 11.9}, "ωB97M(2) against ωB97M-V": {"on_each_member's_sign": {"agree": 4, "disagree": 0}, "on_each_pair's_order": {"agree": 4, "disagree": 0, "too_close_to_tell": 2}, "mean_difference": 1.0, "mean_absolute_difference_as_percent_of_the_mean_size": 1.0, "mean_absolute_difference_in_changes_between_members_as_percent_of_their_mean_size": 12.0}, "CCSD(T) against ωB97M-V": {"on_each_member's_sign": {"agree": 4, "disagree": 0}, "on_each_pair's_order": {"agree": 5, "disagree": 0, "too_close_to_tell": 1}, "mean_difference": -0.575, "mean_absolute_difference_as_percent_of_the_mean_size": 1.2, "mean_absolute_difference_in_changes_between_members_as_percent_of_their_mean_size": 14.8}}}, {"quantity": "the saddle point's enthalpy over the separate reactants at 298 K, in kJ/mol", "methods_and_checks": ["Single points, in Gaussian bases, on PBE0-D3(BJ) structures, with shared vibrational and spin–orbit terms. CCSD(T) is in a triple-zeta basis, with MP2's correction to quadruple zeta. A member may never have been made. The check that follows covers only the members that are marked as within it. A check on 9 measured activation energies (of β-hydride elimination from alkyls of B, Al and Ga, and of the decay of SiH4, Si2H6 and GeH4) missed its marks, as only 5 gave a saddle in PBE0. With ωB97M-V added for such saddles, 9 of the same cases give one, and ωB97M-V is off by a mean of 10 kJ/mol (6.3%), and most on Si2H6, whose saddle lies under its products. Its changes between like molecules are 83% off, and too few are clear for a verdict."], "members": [{"member": "GeH3(OMe) (Z = H)", "note": "In PBE0-D3(BJ), the saddle keeps 1 stray imaginary mode, of up to 58i cm⁻¹, which pushing the atoms that way didn't remove.", "ωB97M-V": 279.1, "PBE0-D3(BJ)": 268.9, "r²SCAN-D4": 266.4, "ωB97M(2)": 286.4, "CCSD(T)": 287.0}, {"member": "GeMe3(OMe) (Z = Me)", "ωB97M-V": 266.3, "PBE0-D3(BJ)": 256.9, "r²SCAN-D4": 251.5, "ωB97M(2)": 272.3, "CCSD(T)": 274.1}, {"member": "GeCl3(OMe) (Z = Cl)", "ωB97M-V": 293.5, "PBE0-D3(BJ)": 282.5, "r²SCAN-D4": 276.7, "ωB97M(2)": 300.1, "CCSD(T)": 301.0}, {"member": "Ge(OMe)4 (Z = OMe, methoxo)", "ωB97M-V": 271.1, "PBE0-D3(BJ)": 260.7, "r²SCAN-D4": 251.7, "ωB97M(2)": 275.4, "CCSD(T)": 278.4}], "agreement": {"margin": 4.0, "all methods": {"on_each_member's_sign": {"agree": 4, "disagree": 0}, "on_each_pair's_order": {"agree": 5, "disagree": 0, "too_close_to_tell": 1}}, "PBE0-D3(BJ) against ωB97M-V": {"on_each_member's_sign": {"agree": 4, "disagree": 0}, "on_each_pair's_order": {"agree": 5, "disagree": 0, "too_close_to_tell": 1}, "mean_difference": -10.3, "mean_absolute_difference_as_percent_of_the_mean_size": 3.7, "mean_absolute_difference_in_changes_between_members_as_percent_of_their_mean_size": 5.6}, "r²SCAN-D4 against ωB97M-V": {"on_each_member's_sign": {"agree": 4, "disagree": 0}, "on_each_pair's_order": {"agree": 5, "disagree": 0, "too_close_to_tell": 1}, "mean_difference": -15.9, "mean_absolute_difference_as_percent_of_the_mean_size": 5.7, "mean_absolute_difference_in_changes_between_members_as_percent_of_their_mean_size": 24.7}, "ωB97M(2) against ωB97M-V": {"on_each_member's_sign": {"agree": 4, "disagree": 0}, "on_each_pair's_order": {"agree": 5, "disagree": 0, "too_close_to_tell": 1}, "mean_difference": 6.05, "mean_absolute_difference_as_percent_of_the_mean_size": 2.2, "mean_absolute_difference_in_changes_between_members_as_percent_of_their_mean_size": 10.7}, "CCSD(T) against ωB97M-V": {"on_each_member's_sign": {"agree": 4, "disagree": 0}, "on_each_pair's_order": {"agree": 6, "disagree": 0}, "mean_difference": 7.62, "mean_absolute_difference_as_percent_of_the_mean_size": 2.7, "mean_absolute_difference_in_changes_between_members_as_percent_of_their_mean_size": 2.3}}}]}